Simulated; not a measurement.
{"formula": "LiAlGe", "space_group": "F-43m", "property": "spin–orbit splittings at the band edges", "method": {"name": "r²SCAN with spin–orbit coupling", "program": "dft", "known_error": "In our tests on 11 semiconductors with no atom heavier than tellurium, r²SCAN's split-off energies were typically 5% under the measured ones (in Carrier and Wei, arXiv:cond-mat/0403409), while its gaps are usually too narrow, and its spin splittings have had only one test against measurement (Sakano et al., arXiv:1205.3005)."}, "notes": ["The bands, and so the gap, were made self-consistent with spin–orbit coupling, with no atom moved."], "caution": "The crystal's structure or ground state is in some doubt; see the notes after the results.", "structure": {"cell": {"a": 5.968}, "sites": [["Li", "4a", 0, 0, 0], ["Al", "4b", 0.5, 0.5, 0.5], ["Ge", "4c", 0.25, 0.25, 0.25]], "relaxed_in": "r²SCAN", "starting_structure": "a measured one from the Crystallography Open Database"}, "values": {"r²SCAN_gap_without_the_coupling_eV": 0.3, "r²SCAN_gap_with_the_coupling_eV": 0.23, "valence_top_at": "Γ", "conduction_bottom_at": "X", "valence_split_off_energy_eV": 0.21, "valence_spin_splitting_meV": 0, "conduction_spin_splitting_meV": 0, "conduction_spin_splitting_coefficient_α_eV_Å": "under 0.05"}, "ground_state": {"method": "r²SCAN", "program": "dft", "energy_above_hull_meV_per_atom": 0, "magnetic_order": "none"}, "notes_on_the_results": {"notes": ["Without the coupling, the valence edge at Γ is a threefold level. With it, the edge there is fourfold, counting spins, and a twofold level lies 208 meV lower, which is the split-off energy.", "Without the coupling, the conduction edge isn't a threefold level that lies clear of the other bands, so it gets no split-off energy.", "Spins at the valence edge: the band's two branches lie within 1 meV of each other. At Γ the level is fourfold, or nearly, so no one linear coefficient describes it.", "Spins at the conduction edge: the band's two branches lie within 1 meV of each other. Near X they have no splitting that is linear in k, or one with a coefficient under 0.05 eV Å.", "The remaining notes are on the crystal's structure and ground state.", "Learned potentials relaxed some other structures of this formula and put them higher, and DFT didn't calculate them, so one may still be lower.", "In r²SCAN, a gap as narrow as this crystal's is often half the real one, or less."]}, "run_times": {"this_property": ["r²SCAN+SOC single point with band energies (3 atoms, 7×7×7 k-mesh, with a search for the band edges over many further k-points): 8 s on 4 vCPUs (AMD EPYC)."]}}